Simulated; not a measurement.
{"step": "CHCNC* → CHC* + CN*", "face": "Ru(10-15)", "about": "Part of a network of reactions for the thermal atomic layer deposition of Ru on itself. The slab was cut from the crystal at rev-vdW-DF2's lattice (a = 2.711, c = 4.276 Å), and is 7.2 Å thick, with its lowest 50% of atoms held. It has narrow (0001) terraces, between steps of both close-packed sorts. In rev-vdW-DF2's tests of this slab with Cl, CO and an adatom, a finer k-mesh than the energies' moved an energy of adsorption by up to 0.01 eV (0.6%), a wider cell (where the site was the same) by 0.01 eV (0.6%), and more held layers by 0.13 eV (7.0%), where the percentages are of those energies' mean size.", "method": "Plane-wave PAW DFT in our DFT code. rev-vdW-DF2 made the structures and vibrations, from starts that learned potentials proposed, and r²SCAN+rVV10, optB88-vdW and RPBE are single points on those structures. optB88-vdW is close kin to rev-vdW-DF2, so their agreement shows little, and RPBE has no dispersion, so it binds large fragments too weakly. A star marks what is adsorbed. Each fragment is alone in its cell on a clean face, where a film that grows is crowded and rough. Energies are electronic, with no zero-point energy unless they say so. The slab is Ru80, with its lowest 40 atoms held, in a cell of 1.35 nm² by 22.5 Å, with a dipole correction. Its k-mesh is 2×2 shifted for structures and 3×3 for energies, which are extrapolated from a Gaussian smearing of 0.2 eV. Each energy had a search for lower electronic states. rev-vdW-DF2's also tested for a magnet, and the other methods have spin only where it found one. Wavenumbers are with the slab held still, so by the reduced mass the stretch of a bond to one of its atoms is too low, by up to about half where that atom is much the lighter. Reactants and products are each at their lowest found, and apart, from runs that aren't among those timed here. Atoms count as bonded within 1.22 times the sum of their covalent radii plus 0.1 Å, and hollows of different stacking aren't told apart.", "search": "The learned potential PET-MAD began 18 scans and 40 guesses with the bonds half made, and refined the lowest, which it also tried at 24 other places. Another learned potential climbed from 32 copies of the lowest tops. DFT tried 3 of the lowest paths, and a lower one may exist. Moves between sites and conformers are taken to be faster than the step. One calculator jumped between all these structures, which is the likely cause of any warning on its trajectory's energy.", "known_errors": ["Against 15 barriers of small molecules on Ru, Rh, Ir and NiAl, derived from measurements (three are those of functionals that match molecular beams, one of them RPBE), the mean absolute error was 0.41 eV (46% of the mean size) in rev-vdW-DF2, 0.50 (55%) in r²SCAN+rVV10, 0.35 (39%) in optB88-vdW and 0.16 (18%) in RPBE. On average rev-vdW-DF2 put the 7 from the gas 0.56 eV (77%) too low, the 5 splittings on the surface 0.29 eV (31%) too low and the 3 recombinations 0.28 eV (22%) too high. In rev-vdW-DF2, 29 differences between them of over 0.2 eV (0.87 on average) were 58% off, and 86% had the right sign. So rev-vdW-DF2 missed our pass mark (0.2 eV and 25%, with differences under 50% off and 85% right in sign). RPBE met it. Trends between faces are barely tested. No measured case had a halogen, a precursor or a large ligand, or was on Mo or a silicide.", "A random 162 steps were searched again on PET-MAD alone, about three times as hard and from another seed. In rev-vdW-DF2 its top was over 0.1 eV lower (about 14% of a typical barrier) in 24, and that much higher in 11. Only 10 of the lower ones were converged saddles that lead to the products, and those were at most 0.5 eV lower.", "As a test of the program alone, VASP made r²SCAN+rVV10 single points on the same structures for 1099 steps of smaller fragments without spin. Its barriers differed from our DFT code's by a mean 0.004 eV (0.6% of their mean size), and by at most 0.03."], "outcome": "The top is a saddle that was converged on DFT's forces, with a negative curvature along its mode. DFT relaxations from its two sides gave the structures before and after it. Those could stop at 0.05 eV/Å, so either may be a shelf and no true minimum.", "top_above_the_reactants_eV": {"rev-vdW-DF2": 0.62, "r²SCAN+rVV10": 0.64, "optB88-vdW": 0.57, "RPBE": 0.43, "range": "0.21 eV, 37% of their mean size (0.07 eV without RPBE)"}, "reaction_energy_eV": {"rev-vdW-DF2": -1.74, "r²SCAN+rVV10": -1.85, "optB88-vdW": -1.76, "RPBE": -1.85, "range": "0.11 eV, 6% of their mean size (0.11 eV without RPBE)", "signs": "agree"}, "rates": {"about": "By transition-state theory, at kT/h over the highest in free energy of the top and the two sides, with no tunnelling, diffusion or count of equivalent paths. Where two fragments meet, a constant is per site, and is to be multiplied by both coverages. The adsorbate's atoms vibrate harmonically on a rigid slab, with imaginary modes and those under 50 cm⁻¹ raised to that, which understates the entropy of what is loosely bound.", "°C": [200, 300, 400], "forward": {"rev-vdW-DF2_zero_point_change_to_the_top_eV": -0.09, "rev-vdW-DF2_prefactor_over_the_top_at_300_°C_per_s": "5.2e+13", "log10_rate_constant_per_s": {"rev-vdW-DF2": [7.9, 9.0, 9.8], "r²SCAN+rVV10": [7.7, 8.9, 9.7], "optB88-vdW": [8.4, 9.4, 10.2], "RPBE": [9.9, 10.7, 11.2], "range": [2.2, 1.8, 1.5], "range_without_RPBE": [0.7, 0.5, 0.5]}}, "backward": {"rev-vdW-DF2_zero_point_change_to_the_top_eV": -0.02, "rev-vdW-DF2_prefactor_over_the_top_at_300_°C_per_s": "1.7e+13", "log10_rate_constant_per_s": {"rev-vdW-DF2": [-11.8, -7.4, -4.3], "r²SCAN+rVV10": [-13.1, -8.5, -5.2], "optB88-vdW": [-11.5, -7.1, -4.1], "RPBE": [-10.9, -6.6, -3.6], "range": [2.2, 1.9, 1.6], "range_without_RPBE": [1.6, 1.4, 1.1]}}}, "in_rev-vdW-DF2": {"apart": {"CHCNC*": "C to 3 Ru (×2); N to 2 Ru; C to 2 Ru", "CHC*": "C to 3 Ru; C to 2 Ru", "CN*": "C to 3 Ru; N to 2 Ru"}, "along_the_path": {"before": {"eV_against_the_top_on_the_structures_mesh": -0.52, "parting_N2–C3_Å": 1.4, "bonded": "C to 3 Ru; N to 1 Ru; C to 2 Ru (×2)"}, "top": {"eV_against_the_top_on_the_structures_mesh": 0.0, "parting_N2–C3_Å": 1.82, "bonded": "C to 3 Ru (×2); N to 1 Ru; C to 2 Ru"}, "after": {"eV_against_the_top_on_the_structures_mesh": -1.26, "parting_N2–C3_Å": 3.2, "bonded": "C to 3 Ru (×2); N to 2 Ru; C to 2 Ru"}}, "at_the_top": {"bonds_to_the_slab_Å": {"C1–Ru(s)": [2.04, 2.12, 2.15], "N2–Ru(s)": [2.23], "C3–Ru(s)": [2.03, 2.15, 2.31], "C4–Ru(s)": [2.08, 2.19]}, "own_bonds_Å": {"C1–N2": 1.27, "N2–C3": 1.82, "C3–C4": 1.42, "C4–H5": 1.1}, "bader_charge_e": -1.24, "bader_charges_e": {"C1": 0.25, "N2": -0.97, "C3": -0.29, "C4": -0.31, "H5": 0.08}, "work_function_eV": {"clean": 4.87, "with_it": 4.95}, "d_band_centre_of_the_bonded_atoms_when_clean_eV": -1.45, "largest_move_of_a_slab_atom_Å": 0.1, "wavenumbers_cm-1": "489i 162 243 247 273 300 390 431 473 552 682 1006 1151 1393 2960", "structure_Å": "C1 0.00 0.00 0.84; N2 0.82 0.85 1.32; C3 2.10 1.41 0.15; C4 3.23 1.88 0.86; H5 3.16 1.98 1.96; Ru(s) 0.45 -1.35 -0.73; Ru(s) 0.13 1.50 -0.70; Ru(s) -1.87 -0.17 0.02; Ru(s) 2.20 3.04 -1.49; Ru(s) 2.49 0.27 -1.48; Ru(s) 4.47 3.23 -0.11; Ru(s) 4.73 0.61 -0.09"}}, "run_times": ["a search for a fragment's poses with the learned potential PET-MAD (85 atoms): 415 s on 16 vCPUs (Intel Xeon).", "a search for a step's saddles with the learned potential PET-MAD (85 atoms): 396 s on 16 vCPUs (Intel Xeon).", "rev-vdW-DF2 search for a saddle and its ends in our DFT code, with the learned potential PET-MAD choosing the steps, 2 runs (85 atoms): 573 to 1,203 s each on 16 vCPUs (AMD EPYC, Intel Xeon).", "rev-vdW-DF2 relaxation of a slab in our DFT code (80 atoms): 45 s on 16 vCPUs (AMD EPYC).", "rev-vdW-DF2 single point on a slab in our DFT code, with a search for lower electronic states, 3 runs (80 to 85 atoms): 29 to 1,284 s each on 16 vCPUs (AMD EPYC, Intel Xeon).", "r²SCAN+rVV10 single point on a slab in our DFT code, with a search for lower electronic states, 2 runs (80 to 85 atoms): 156 to 338 s each on 16 vCPUs (AMD EPYC, Intel Xeon).", "optB88-vdW single point on a slab in our DFT code, with a search for lower electronic states, 2 runs (80 to 85 atoms): 54 to 191 s each on 16 vCPUs (AMD EPYC, Intel Xeon).", "RPBE single point on a slab in our DFT code, with a search for lower electronic states, 2 runs (80 to 85 atoms): 37 to 58 s each on 16 vCPUs (AMD EPYC).", "searches for saddles and their ends with a learned potential, and not DFT (85 atoms): 24 s on one shared H100.", "rev-vdW-DF2 force constants of an adsorbate by finite differences in our DFT code (85 atoms): 703 s on 16 vCPUs (AMD EPYC)."]}